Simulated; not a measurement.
{"formula": "K2Si2O5", "space_group": "Cc", "property": "point defect", "of": {"defect": "N on O's site", "site": ["O", "4a", 0.1791, 0.1705, 0.3202]}, "method": {"name": "r²SCAN supercell at one k-point, searched from several starting structures in PBEsol, relaxed in VASP, given its energies by single points in our DFT code, corrected for its size, and set against HSE06's band edges", "program": "VASP 6.6.1 for the supercells' structures, with our DFT code for their energies, our DFT code for the band edges and the permittivity, and pydefect 0.10.1 for the correction", "known_error": "Twenty-four acceptors' levels were 0.26 eV from measured ones on average, and mostly too deep; formation energies were 0.5 eV off for Schottky and Frenkel pairs, nearly all in halides, and a like calculation of neutral oxygen vacancies was 0.8 eV off. All those tests but the oxygen vacancies' had VASP's energies for the supercells, and not our DFT code's. The cells weren't relaxed again in our DFT code, which would usually change the energies only slightly. A capture's relaxation and emission peak are more sensitive to that."}, "notes": ["Charges from +1 to −1 were calculated, in a supercell of 54 atoms whose images lie 10.0 Å apart. There, at one mean-value k-point, away from Γ, VASP relaxed 14 defect structures with PBEsol, and then, with r²SCAN, the best at each charge that the defect held. A relaxation stops, often at its first step in the second functional, once it is predicted to gain under 4 meV more in the first or 8 meV in the second, and that gain is counted. One that runs out of steps may have up to 50 meV left. The size correction (after Kumagai and Oba) uses a static permittivity of 5.5 to 7.3 by axis. Of three sites it is on the one that is lowest at a charge of −1, by 0.02 and 1.71 eV in PBEsol. Its other charges were started only there, and on another site its levels may differ. Of the 15 sites that O has, only three were calculated.", "Each charge's spin was chosen at a k-point that splits degenerate levels, and in PBEsol unless another came close there, so a higher one may be the true one. Only the nearest neighbours are listed, so longer bonds may be left out. HSE06 often makes so wide a gap too narrow, by a few tenths of an eV or, in the widest, by over 2 eV, so levels may lie further from one edge or both than is given, and one just inside the true gap may be missed. The edges' error also passes into the formation energies of charged states, and of those with a shallow or localised carrier.", "The remaining notes are on the crystal's structure and ground state.", "The gap in r²SCAN is typically 20 to 30% too narrow, by our tests."], "caution": "Some of these results are doubtful; see the notes after them.", "values": {"host_band_gap_eV": 6.17, "stable_charges": [0, -1], "further_charges_may_be_stable": true, "transition_levels": [{"charges": "0/-1", "above_valence_band_eV": 2.44, "below_conduction_band_eV": 3.72}], "formation_energy_with_fermi_level_at_valence_band_top_eV": {"0": 2.27, "-1": 4.72}, "formation_energy_with_fermi_level_in_mid_gap_eV": 1.63, "growth_for_these_energies": {"favours_the_defect": "most", "chemical_potentials_from_elements_at_0_K_eV": {"N": -1.03, "O": -3.88}, "in_equilibrium_with": ["N₂ gas at 1000 K and 1 bar", "solid KSiON from our own calculations"]}, "unpaired_electrons": {"0": 1, "-1": 0}, "capture_of_a_carrier": {"charge_before": 0, "captures": "electron", "zero_phonon_line_eV": 3.72, "relaxation_energy_eV": 1.27, "mean_phonon_energy_meV": 82, "huang_rhys_factor": 15.4, "classical_barrier_to_nonradiative_capture_eV": 1.19, "emission_peak_if_radiative_eV": 2.46, "emission_width_at_300_K_eV": 0.79}}, "structure": {"cell": {"a": 16.445, "b": 11.258, "c": 9.958, "beta": 116.19}, "sites": [["K", "4a", 0, 0.015, 0], ["K", "4a", 0.0221, 0.2366, 0.7626], ["K", "4a", 0.0611, 0.4768, 0.9441], ["K", "4a", 0.1587, 0.2236, 0.6012], ["K", "4a", 0.3106, 0.2318, -0.0035], ["K", "4a", 0.363, 0.2413, 0.4082], ["Si", "4a", 0.1046, 0.2713, 0.2158], ["Si", "4a", 0.2007, 0.0269, 0.3541], ["Si", "4a", 0.2205, 0.4839, 0.8026], ["Si", "4a", 0.3284, 0.0175, 0.7001], ["Si", "4a", 0.3416, 0.4823, 0.6433], ["Si", "4a", 0.446, 0.2525, 0.8028], ["O", "4a", 0.0404, 0.298, 0.3023], ["O", "4a", 0.047, 0.2432, 0.0455], ["O", "4a", 0.1199, 0.058, 0.7625], ["O", "4a", 0.1614, 0.3804, 0.8191], ["O", "4a", 0.1658, 0.3915, 0.2402], ["O", "4a", 0.1791, 0.1705, 0.3202], ["O", "4a", 0.2374, 0.015, 0.5372], ["O", "4a", 0.2557, 0.4411, 0.677], ["O", "4a", 0.2907, 0.0039, 0.828], ["O", "4a", 0.3086, 0.4815, 0.4605], ["O", "4a", 0.3647, 0.1558, 0.7126], ["O", "4a", 0.3818, 0.3959, 0.22], ["O", "4a", 0.4004, 0.0818, 0.2235], ["O", "4a", 0.4155, 0.3716, 0.6954], ["O", "4a", 0.4641, 0.2762, 0.9689]], "relaxed_in": "r²SCAN", "starting_structure": "a measured one from the Crystallography Open Database"}, "ground_state": {"method": "r²SCAN", "program": "our DFT code", "energy_above_hull_meV_per_atom": 0, "magnetic_order": "none"}, "notes_on_the_results": {"notes": ["Aligned by the mean electrostatic potential, HSE06's valence-band top lies 0.81 eV below r²SCAN's, and its conduction-band bottom 0.27 eV above r²SCAN's, whose gap is 5.09 eV with the supercell's settings. Unless it is said below, a deep level stays put while those edges move, so its depth changes by that edge's shift.", "The formation energies and levels are from single points in our DFT code with r²SCAN, at the same k-point, on the structures that VASP relaxed: the perfect cell's and the defect's at charges of +1, 0 and −1. The elements' energies are our DFT code's too, as the chemical potentials are. The structures, the spins, the orbitals that decide which states count and the relaxation that follows a capture are VASP's. So are r²SCAN's own gap and band edges above.", "At a charge of −1, it has 2 Si at 1.65 Å, where O had 2 Si at 1.66 Å. At a charge of 0, with one unpaired electron and 61% of the atoms' spin on one N, it has 2 Si at 1.70 Å, where O had 2 Si at 1.66 Å. At a charge of +1, with two unpaired electrons and 50% of the atoms' spin on one N, it has 2 Si at 1.73 Å, where O had 2 Si at 1.66 Å.", "At a charge of 0 the defect can capture an electron from the conduction-band bottom, which frees 3.72 eV. The atoms then move, by 2.9 amu^½ Å in mass-weighted distance, and give 1.27 eV to phonons, so the emission peaks at 2.46 eV. Of that relaxation, 0.52 eV is the correction for the cell's size, mostly for the ions' polarisation beyond it. The motion and its forces are only those within the cell. By the forces that set off that motion, the phonons' mean energy is 82 meV, and so the Huang–Rhys factor is 15. That makes the band 0.76 eV wide at half its height in the cold, and 0.79 eV at 300 K. The two states' parabolas cross 1.2 eV up, which is the classical barrier to capture without light. Any error in HSE06's gap passes into these energies. Stiff modes rule the phonons' mean energy, so the Huang–Rhys factor is a lower bound. In our tests in GaN, this method's emission peaks were 0.15 to 0.9 eV too low.", "At a charge of +1, but for the move of the valence-band top to HSE06's, holes are bound hardly more deeply than in the perfect crystal, if at all, and may lie on the host. So that charge isn't counted. Whether a charge more positive than 0 is stable isn't known, since that turns on an energy that this method can't give.", "These numbers aren't settled, and are only for information. With the Fermi level at the valence-band top, the formation energy came out at 1.46 eV at a charge of +1. Counted from the valence-band top, the runs put the level (+1/0) at 0.81 eV.", "N₂ and O₂ are taken as no richer than at 1000 K and 1 bar, and all else is at 0 K. With the Fermi level less than 1.45 eV below the conduction-band bottom its energy is below zero, so it would form until it had pushed the Fermi level back.", "Another form of this crystal is 4 meV per atom lower, so this one may be unstable to a distortion that this supercell can't hold."]}, "run_times": {"this_property": ["Our DFT code, r²SCAN single point (54 atoms, 12 k-points): 25 s on 16 vCPUs (Intel Xeon).", "Our DFT code, HSE06 single point (54 atoms, 9 k-points): 2.9 min on 32 vCPUs (Intel Xeon).", "Our DFT code, r²SCAN single point with band energies (54 atoms, 3×3×3 k-mesh, bands at 4 k-points): 20 s on 16 vCPUs (Intel Xeon).", "Our DFT code, r²SCAN DFPT Γ-point phonons, permittivity and Born charges with their ground state (54 atoms, 12 k-points, further k-points of its own for the field's response): 6.5 min on 16 vCPUs (Intel Xeon).", "pydefect, finite-size charge corrections, 14 runs: 2 to 3 s each on 4 vCPUs, summing to 33 s.", "Our DFT code, r²SCAN single point, 4 runs (54 atoms, 1 k-point): from 13 s to 40 s (spin-polarised) on 4 vCPUs (Intel Xeon), summing to 1.7 min.", "Its runs, timed or not, include those on the perfect crystal, and any on an element, but not those behind its hull of competing phases."]}}